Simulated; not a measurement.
{"formula": "C15H10N4O2", "space_group": "P-1", "property": "relaxed structure and formation energy", "method": {"name": "r²SCAN+rVV10", "program": "dft", "known_error": "On molecular and organic crystals with hydrogen in our tests, none with a Hubbard U, it put 14 formation energies 0.1 eV per atom below their measured enthalpies, and made volumes 5% too small, on average. Its competing phases and elements may have used any of our builds. Put on one zero, their energies agreed within 0.13 meV per atom in nine of ten, but about one magnetic run in fifty ended in another state."}, "notes": ["The hull is built from a list of measured and predicted phases of these elements, in the same method. Most of those were relaxed by a learned potential and then loosely by DFT, which in a few left the potential's cell as it was.", "The formation energy leaves out zero-point energy, which matters with so much hydrogen, and in our tests those of compounds rich in N–H bonds lay 0.06 to 0.19 eV per atom below their measured enthalpies.", "The cohesive energy is relative to free atoms, and not to free molecules.", "An organic compound can lie far above the hull and still keep, since its bonds change only over high barriers.", "The groups are judged by their atoms' distances, and leave out bonds to metals.", "A label such as C1 counts that element's sites, in the structure's order.", "The formation energy is relative to graphite, H₂ molecules, O₂ molecules and N₂ molecules.", "Our list of phases has no other structure of this formula, so none was compared.", "In a crystal of molecules, the gap in r²SCAN+rVV10 was typically 35 to 45% narrower than by G₀W₀ in our tests."], "structure": {"cell": {"a": 5.619, "b": 8.001, "c": 13.276, "alpha": 74.92, "beta": 88.02, "gamma": 91.05}, "sites": [["C", "2i", 0.0299, 0.1594, 0.063], ["C", "2i", 0.0488, 0.6218, 0.094], ["C", "2i", 0.0767, 0.5404, 0.6999], ["C", "2i", 0.1291, 0.4136, 0.2524], ["C", "2i", 0.1611, 0.3321, 0.8603], ["C", "2i", 0.1947, 0.4941, 0.1496], ["C", "2i", 0.2211, 0.4144, 0.7559], ["C", "2i", 0.2473, 0.0175, 0.6222], ["C", "2i", 0.2547, 0.1563, 0.5337], ["C", "2i", 0.274, 0.823, 0.8483], ["C", "2i", 0.3125, 0.1982, 0.9194], ["C", "2i", 0.3604, 0.7536, 0.4222], ["C", "2i", 0.364, 0.8927, 0.3339], ["C", "2i", 0.4382, -0.0043, 0.6873], ["C", "2i", 0.4495, 0.2715, 0.5114], ["H", "2i", 0.1243, 0.6047, 0.6191], ["H", "2i", 0.0953, 0.9286, 0.6413], ["H", "2i", 0.1059, 0.1737, 0.4825], ["H", "2i", 0.2411, 0.3132, 0.2957], ["H", "2i", 0.2083, 0.6639, 0.4378], ["H", "2i", 0.2185, 0.9139, 0.2809], ["H", "2i", 0.335, 0.0165, 0.0617], ["H", "2i", 0.355, 0.4607, 0.1122], ["H", "2i", 0.3814, 0.3757, 0.7213], ["H", "2i", 0.4531, 0.3803, 0.4426], ["O", "2i", 0.4479, 0.8538, 0.7739], ["O", "2i", 0.4998, 0.155, 0.883], ["N", "2i", 0.0725, 0.9148, 0.8446], ["N", "2i", 0.1029, 0.7112, 0.9917], ["N", "2i", 0.2342, 0.1174, 0.0198], ["N", "2i", 0.305, 0.6979, 0.9338]], "relaxed_in": "r²SCAN+rVV10", "before_relaxation": {"source": "a measured one from the Crystallography Open Database", "space_group": "P-1", "cell": {"a": 5.699, "b": 8.433, "c": 13.432, "alpha": 74.09, "beta": 86.62, "gamma": 89.28}, "sites": [["C", "2i", 0.0227, 0.1499, 0.0692], ["C", "2i", 0.0522, 0.63, 0.0834], ["C", "2i", 0.0757, 0.5399, 0.7147], ["C", "2i", 0.1284, 0.4187, 0.2358], ["C", "2i", 0.1559, 0.3283, 0.8691], ["C", "2i", 0.1954, 0.5025, 0.1356], ["C", "2i", 0.2175, 0.4144, 0.767], ["C", "2i", 0.2527, 0.0291, 0.6135], ["C", "2i", 0.2609, 0.1647, 0.5284], ["C", "2i", 0.2759, 0.8342, 0.8399], ["C", "2i", 0.3069, 0.1943, 0.925], ["C", "2i", 0.3739, 0.7528, 0.4239], ["C", "2i", 0.3782, 0.8886, 0.3383], ["C", "2i", 0.434, 0.0047, 0.6792], ["C", "2i", 0.4454, 0.2739, 0.5093], ["H", "2i", 0.1164, 0.597, 0.6463], ["H", "2i", 0.1271, 0.9555, 0.6264], ["H", "2i", 0.1397, 0.1825, 0.4831], ["H", "2i", 0.221, 0.3326, 0.2715], ["H", "2i", 0.2486, 0.679, 0.4366], ["H", "2i", 0.2563, 0.9075, 0.2934], ["H", "2i", 0.315, 0.0287, 0.0565], ["H", "2i", 0.3327, 0.475, 0.1033], ["H", "2i", 0.3541, 0.3874, 0.734], ["H", "2i", 0.4488, 0.3654, 0.4518], ["O", "2i", 0.4446, 0.8634, 0.7628], ["O", "2i", 0.4932, 0.156, 0.8867], ["N", "2i", 0.0757, 0.9245, 0.8389], ["N", "2i", 0.108, 0.7233, 0.9826], ["N", "2i", 0.2279, 0.1112, 0.0236], ["N", "2i", 0.3092, 0.7115, 0.9224]]}}, "values": {"formation_energy_eV_per_atom": -0.091, "energy_above_hull_meV_per_atom": 234, "cohesive_energy_eV_per_atom": 5.38, "band_gap_eV": 2.96, "gap_is_direct": false, "least_direct_gap_eV": 2.97, "density_g_per_cm3": 1.61, "volume_Å3_per_atom": 9.29, "magnetic_order": "none", "covalent_groups_of_non_metals_per_formula_unit": {"C15H10N4O2": 1}, "dimensions_of_bonding": 0, "is_polar": false, "nearest_neighbours_Å": {"H–N": 1.04, "C–H": 1.08, "C–O": 1.24, "C–N": 1.32, "C–C": 1.38}, "neighbours": {"C1": "3 N (1 at 1.32 and 2 at 1.35 Å)", "C2": "1 N at 1.38 Å and 2 C at 1.39 and 1.41 Å", "C3, C4, C6, C7, C8, C9, C12, C13 and C15": "1 H at 1.08 to 1.09 Å and 2 C at 1.38 to 1.40 Å (C–C–C 118 to 121°)", "C5": "3 C (1 at 1.40, 1 at 1.41 and 1 at 1.46 Å)", "C10": "2 N at 1.32 and 1.36 Å and 1 O at 1.34 Å", "C11": "1 O at 1.24 Å, 1 N at 1.37 Å and 1 C at 1.46 Å", "C14": "2 C at 1.39 Å and 1 O at 1.39 Å", "H1, H2, H3, H4, H5, H6, H8, H9 and H10": "1 C at 1.08 to 1.09 Å", "H7": "1 N at 1.04 Å, facing 1 O at 1.69 Å (N–H···O 173°)", "O1": "2 C at 1.34 and 1.39 Å (120° apart)", "O2": "1 C at 1.24 Å", "N1": "2 C at 1.32 and 1.36 Å (101° apart)", "N2": "2 C at 1.35 and 1.38 Å and 1 N at 1.37 Å", "N3": "1 H at 1.04 Å and 2 C at 1.35 and 1.37 Å (C–N–C 123°)", "N4": "1 C at 1.32 Å and 1 N at 1.37 Å (C–N–N 101°)"}, "lowest_mixture_of_other_formulas": [{"formula": "C", "share_of_atoms": 0.435}, {"formula": "NH4CH2O2N", "space_group": "Ibam", "share_of_atoms": 0.355, "formation_energy_eV_per_atom": -0.731, "structure_is_from": "the Materials Project"}, {"formula": "NH3", "space_group": "P2_13", "share_of_atoms": 0.129, "formation_energy_eV_per_atom": -0.365, "structure_is_from": "the Materials Project"}, {"formula": "C3H6N6", "space_group": "P2_1/c", "share_of_atoms": 0.081, "formation_energy_eV_per_atom": -0.23}], "energy_above_that_mixture_meV_per_atom": 234}, "measured": ["Measured at 294 K: a = 5.699 Å, b = 8.433 Å, c = 13.432 Å, α = 74.09°, β = 86.62° and γ = 89.28° (Al-Salahi et al., Acta Crystallographica E, 2012; COD 2234940). The relaxed volume is 7.1% smaller. In the measured cell, the relaxed fractional coordinates put every atom but H within 0.22 Å of its measured place, and every H within 0.36 Å. A measured place of H is often rough, above all where it was found with X-rays, which hardly see H and put it too near the atom that it is bonded to."], "notes_on_the_results": {"notes": ["DFT reaches this structure both by itself and after a learned potential has taken the relaxation's first steps. No distortion of lower symmetry was looked for, except any that an order of spins or orbitals brings, so the crystal may be unstable against one.", "Its volume ends 7% smaller than in the measured structure from which it began. The calculation leaves out thermal and zero-point expansion.", "The strongest bonds, judged by their lengths, form separate C₁₅H₁₀O₂N₄ groups, and the shortest contact between those is H–O at 1.69 Å. Between atoms other than H it is O–N at 2.73 Å.", "No moments survive from a start with parallel spins.", "The band gap is indirect, from a point near k = (0.03, 0.17, −0.17) to a point near k = (0.16, 0.27, 0.4). At their nearest, the two edges' k-points lie 0.30 Å⁻¹ apart. The least direct gap lies at a point near k = (0.05, 0.12, −0.1). Here k is in the reciprocal axes of the conventional cell."]}, "run_times": {"relaxation_and_ground_state": ["The learned potential PET-MAD, first guess at the structure, which DFT may not use (62 atoms): 80 s on 4 vCPUs (AMD EPYC).", "r²SCAN+rVV10 single point, 2 runs (62 atoms, 24 k-points, spin-polarised): 16 to 27 s each on 16 vCPUs.", "r²SCAN+rVV10 relaxation, 4 runs (62 atoms): from 21 s (24 k-points, 2 steps) to 43 s (12 k-points, 12 steps) on 16 vCPUs, summing to 2.3 min.", "r²SCAN+rVV10 single point with band energies, 2 runs (62 atoms, 24 k-points): 14 s (bands at 61 k-points) and 31 s (bands at 104 k-points) on 16 vCPUs.", "Together these used 66 vCPU-minutes."]}}